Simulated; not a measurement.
{"formula": "C11H11N5O7", "space_group": "Cc", "property": "orbital make-up of the electronic states", "method": {"name": "r²SCAN+rVV10, with Löwdin's projections of the states", "program": "our DFT code", "known_error": "In our tests on 61 crystals, our DFT code and VASP agreed within 0.05 eV on a centre and 1 point on a share nine times in ten, but another choice of orbitals often changes a share by 10 to 60% of itself, and typically moves a centre by 0.1 eV, or by 0.3 for an early metal's d and 0.7 for a metal's p."}, "notes": ["Our DFT code projects the states on free atoms' orbitals, made orthogonal by Löwdin's method, and our own script averages over energy, so counts and shares are approximate.", "A shell's centre is the mean energy of the middle 80% of its filled states, over all its element's atoms, and its marks are the means around their 10% and 90% points. Its count includes its share of the bonds, so a formally empty shell has one too.", "What a shell has below the lowest energy that is counted, as in the 2s bands of N, O and F, is left out, so its count can be short.", "Energies are from the valence-band top, and states are counted down to −12 eV. A shell may have gaps between its marks, so its centre is a mean and needn't be a level. Weight in a distant band can pull a mark far out, and the centre too.", "The shares of the highest filled and the lowest empty state are means over any states that are degenerate with them. Those within 0.3 eV can differ, since a flatter band nearby can outweigh that state.", "The rest of the states lies in shells that aren't named, such as most elements' outer s, or in no orbital, as between the atoms.", "The remaining notes are on the crystal's structure and ground state.", "In a crystal of molecules, the gap in r²SCAN+rVV10 was typically 35 to 45% narrower than by G₀W₀ in our tests."], "structure": {"cell": {"a": 5.915, "b": 14.934, "c": 14.476, "beta": 88.33}, "sites": [["C", "4a", 0, 0.0038, 0], ["C", "4a", 0.0264, 0.1651, 0.0171], ["C", "4a", 0.074, 0.0235, 0.2679], ["C", "4a", 0.0936, 0.1246, 0.759], ["C", "4a", 0.1133, 0.0795, 0.0299], ["C", "4a", 0.1703, 0.2183, 0.7663], ["C", "4a", 0.2019, 0.4, 0.4332], ["C", "4a", 0.2412, 0.3415, 0.179], ["C", "4a", 0.2998, 0.4866, 0.4545], ["C", "4a", 0.3312, 0.3261, 0.4698], ["C", "4a", 0.3883, 0.4944, 0.2233], ["H", "4a", 0.0314, 0.2617, 0.7894], ["H", "4a", 0.07, 0.0622, 0.5111], ["H", "4a", 0.1135, 0.2238, 0.0412], ["H", "4a", 0.1264, 0.0894, 0.2885], ["H", "4a", 0.1133, 0.3806, 0.1449], ["H", "4a", 0.1642, 0.3011, 0.2343], ["H", "4a", 0.2294, 0.2424, 0.6983], ["H", "4a", 0.2464, 0.4704, 0.6954], ["H", "4a", 0.3062, 0.2229, 0.8152], ["H", "4a", 0.3286, 0.2984, 0.129], ["H", "4a", 0.3424, 0.0537, 0.8275], ["O", "4a", 0.0212, 0.3873, 0.3934], ["O", "4a", 0.0314, 0.4357, 0.8732], ["O", "4a", 0.1711, 0.2152, 0.3834], ["O", "4a", 0.2467, 0.3611, 0.9633], ["O", "4a", 0.2499, 0.186, 0.5258], ["O", "4a", 0.3976, 0.0064, 0.5875], ["O", "4a", 0.4137, 0.1372, 0.1075], ["N", "4a", 0.1849, 0.4318, 0.9286], ["N", "4a", 0.1976, 0.0512, 0.7889], ["N", "4a", 0.2441, 0.2363, 0.4586], ["N", "4a", 0.3207, 0.0696, 0.0775], ["N", "4a", 0.4041, 0.4024, 0.2185]], "relaxed_in": "r²SCAN+rVV10", "starting_structure": "a measured one from the Crystallography Open Database"}, "values": {"filled_shells": {"C 2p": {"electrons_per_atom": 2.6, "centre_eV": -5.2, "lower_mark_eV": -8.8, "upper_mark_eV": -1.2}, "H 1s": {"electrons_per_atom": 0.6, "centre_eV": -5.83, "lower_mark_eV": -9.4, "upper_mark_eV": -3.9}, "O 2p": {"electrons_per_atom": 4.4, "centre_eV": -3.59, "lower_mark_eV": -8.4, "upper_mark_eV": -1.0}, "N 2p": {"electrons_per_atom": 2.4, "centre_eV": -7.06, "lower_mark_eV": -9.9, "upper_mark_eV": -2.8}}, "shares_within_0.3_eV_of_the_valence_band_top_percent": {"C 2p": 57, "O 2p": 39, "N 2p": 2, "the rest": 1}, "shares_within_0.3_eV_of_the_conduction_band_bottom_percent": {"O 2p": 45, "N 2p": 27, "C 2p": 25, "the rest": 3}, "shares_of_the_highest_filled_state_percent": {"C 2p": 58, "O 2p": 39, "N 2p": 1, "the rest": 1}, "shares_of_the_lowest_empty_state_percent": {"O 2p": 40, "C 2p": 33, "N 2p": 24, "the rest": 3}}, "ground_state": {"method": "r²SCAN+rVV10", "program": "our DFT code", "energy_above_hull_meV_per_atom": 474, "magnetic_order": "none"}, "notes_on_the_results": {"notes": ["The remaining notes are on the crystal's structure and ground state.", "Its volume ends 6% smaller than in the measured structure from which it began. The calculation leaves out thermal and zero-point expansion."]}, "run_times": {"this_property": ["Our DFT code, r²SCAN+rVV10 single point with density of states (68 atoms, 75 k-points, 400-point k-mesh for the density of states): 8.4 min on 16 vCPUs (Intel Xeon)."]}}